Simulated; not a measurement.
{"formula": "Ti4VSi3", "space_group": "I4/mcm", "property": "Bader charges", "method": {"name": "r²SCAN, with Bader's analysis of the density", "program": "our DFT code", "known_error": "In our tests on over 100 crystals, our DFT code's and VASP's mean charges of an element differed by 0.01 e in the median, and by about 0.3 e at most, in perchlorates, where our DFT code's match a calculation with all the electrons."}, "notes": ["Sites are numbered by element in the order of the structure's list, and are given only where an element's atoms differ by 0.05 e or more.", "A Bader charge is not an oxidation state: in a salt it's usually smaller, and in an alloy it also counts how the atoms share the space.", "Our own script averages the atoms' charges, and gives any maximum of the density on a bond between two like atoms of a non-metal or metalloid to those atoms.", "Electrons between the atoms, as in an electride, count as an atom's unless the density has a maximum there."], "structure": {"cell": {"a": 9.793, "c": 4.891}, "sites": [["Ti", "16k", 0.0807, 0.2202, 0], ["V", "4b", 0, 0.5, 0.25], ["Si", "4a", 0, 0, 0.25], ["Si", "8h", 0.1561, 0.6561, 0]], "relaxed_in": "r²SCAN", "starting_structure": "a calculated one from the Alexandria database"}, "values": {"mean_charges_e": {"Ti": 1.14, "V": 0.6, "Si": -1.72}, "charges_of_unlike_sites_e": {"Si1": -1.56, "Si2": -1.8}, "mean_basin_volumes_Å3": {"Ti": 11.0, "V": 11.7, "Si": 20.5}}, "ground_state": {"method": "r²SCAN", "program": "our DFT code", "energy_above_hull_meV_per_atom": 20, "magnetic_order": "none"}, "run_times": {"this_property": ["Our DFT code, r²SCAN single point with Bader charges (16 atoms, 360 k-points): 39 s on 4 vCPUs (AMD EPYC)."]}}